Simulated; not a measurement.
{"formula": "La3CoIn", "space_group": "Pm-3m", "property": "optical response and colour of a metal", "method": {"name": "r²SCAN", "program": "dft", "known_error": "In our tests on 21 metals, its reflectance near 633 nm missed the measured one by 4 percentage points in the median, but by 19 to 28 in copper, TiN and AuAl₂, and in an earlier test by 38 in VN."}, "notes": ["The spectrum is that of independent particles, without local fields or spin–orbit coupling. The free electrons' damping isn't calculated, but taken as 0.1 eV. The transitions between bands are smeared by 0.1 eV, and their lifetimes, which would smooth peaks and dips, are left out.", "A reflectance is a flat surface's at normal incidence, and the colour is that of its mirror reflection in daylight. They and ε are means over polarisations. The film is free-standing and has that mean ε, and the sunlight is AM1.5G. The sphere is far smaller than the wavelength, and a value for a range is a mean over photon energy. The dip is the lowest clear local minimum from 390 to 750 nm, and its place is only rough.", "r²SCAN misplaces the f levels of La, so the transitions from or to them are unreliable.", "The lowest plasmon is taken as the first energy at which ε₁ rises through zero with an ε₂ under 2, or under 5 if that zero is sharp. The strongest peak of energy loss can lie far higher. Over 8 eV ε₁ often grazes zero, so the plasmon can be many eV wide, and another zero could have counted. Its energy hasn't been tested against measurement.", "The remaining notes are on the crystal's structure and ground state.", "r²SCAN puts the magnetic metals Cr, Fe and Co too low in energy beside many of their compounds, so one that has been made can seem unstable, most of all where that element is among its competing phases."], "caution": "The crystal's structure or ground state is in some doubt; see the notes after the results.", "values": {"unscreened_plasma_energy_of_free_electrons_eV": 4.14, "lowest_plasmon_eV": 10.42, "interband_onset_eV": null, "reflectance_percent": {"450 nm": 49, "550 nm": 51, "633 nm": 52, "650 nm": 52}, "permittivity_at_633_nm": {"ε1": -0.32, "ε2": 17}, "dip_in_reflectance": {"wavelength_nm": 400, "reflectance_percent": 45}, "interband_ε2": {"0.5 eV": 48, "0.75 eV": 61, "1 eV": 26, "1.25 eV": 22, "1.5 eV": 20, "2 eV": 17, "3 eV": 12, "5 eV": 7.5}, "plasmonic_quality_−ε1/ε2_at_633_nm": 0.02, "colour_CIELAB": {"L*": 77, "a*": -2, "b*": 2, "C*": 3}, "sunlight_absorbed_by_an_opaque_piece_percent": 42, "daylight_through_a_10_nm_film_percent": 26, "absorption_of_a_small_sphere_in_water_um2_per_um3": {"400 to 700 nm": 18, "700 to 1350 nm": 6.3}, "mean_interband_ε2_from_800_to_2500_nm": 34}, "structure": {"cell": {"a": 5.302}, "sites": [["La", "3c", 0, 0.5, 0.5], ["Co", "1b", 0.5, 0.5, 0.5], ["In", "1a", 0, 0, 0]], "relaxed_in": "r²SCAN", "starting_structure": "a calculated one from the Open Quantum Materials Database"}, "ground_state": {"method": "r²SCAN", "program": "dft", "energy_above_hull_meV_per_atom": 38, "magnetic_order": "none"}, "notes_on_the_results": {"notes": ["The mean ε₁ first rises through zero at 2.27 eV, but with an ε₂ of 17 that is too damped to count as a plasmon. The lowest zero that is sharp, or has little loss, is the plasmon at 10.42 eV.", "Up to 8 eV, the mean ε₂ of the transitions between bands has a local peak of 62 at 0.7 eV. It is already over 1 at 0.3 eV, the lowest energy that is looked at, so no onset is given. A clear window, in which it stays under 1 just above the plasmon, is looked for only where the plasmon lies under 5 eV.", "The absorption of a small sphere of it in water has no strong, clear peak between 0.5 and 5 eV, but rises to 65 μm² per μm³ by 5 eV. The sphere's plasmon needs ε₁ near −3.5 and a small ε₂.", "The remaining notes are on the crystal's structure and ground state.", "Another structure of this formula, one built by analogy with a form of La₃CoTl, in space group P6_3/mmc, lies 37 meV per atom below the crystal."]}, "run_times": {"this_property": ["r²SCAN single point with independent-particle optics (5 atoms, 500 k-points, 115 bands, k·p interpolation between the k-points): 53 s on 4 vCPUs (Intel Xeon)."]}}